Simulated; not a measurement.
{"material": "amorphous Mg₀.₇Al₀.₃O₁.₁₅ on GaN", "family": "amorphous insulators on GaN and silicon carbide", "design": {"channel": "GaN", "host": "Mg", "guest": "Al", "share": 0.3, "nitrogen": 0}, "what": "one cell of amorphous Mg₀.₇Al₀.₃O₁.₁₅", "formula": "Al18Mg42O69", "method": "Quenched from the melt with the learned potential PET-MAD, which also gave the vibrations, and relaxed with its cell in r²SCAN (our DFT code). The gap with vibrations is from one snapshot, so its difference from the gap at rest is noisy. A gap is at Γ. It passes over one filled level for every 20 anions, and up to as many empty ones that are spread over fewer than ten atoms. The optical permittivity is from r²SCAN in VASP.", "check_against_measurements": {"summary": "Barriers for holes were compared with 18 photoemission values from three groups, mostly of simple oxides on GaN. A change of insulator within one group's values was 0.63 eV off, against 1.03 eV for predicting no change, but among the metal oxides alone it was hardly better than predicting no change. Barriers for electrons failed the same check (1.6 eV off, no better than no change), and oxynitrides, the interface's own dipole and the other properties are unchecked.", "properties": {"barrier for holes": {"bar": "missed, with an error in a change of 0.63 eV, where 0.5 was allowed and predicting no change gives 1.03", "least_change_taken_as_resolved": "0.65 eV"}}, "failed": {"barrier for electrons": "an error in a change of 1.63 eV, against a bar of 0.50 and 1.60 for predicting no change"}}, "known_limit": "Against 12 measured cases on GaN and SiC, ten of this method's conduction edges were within about 0.8 eV, as often high as low. MgO's was about 3 eV too low, and that of an oxide of Al and Ti 1.5 eV too high. So a change in the barrier for electrons between insulators was no better than predicting none.", "caveats": ["By our own rule, a cell is partly crystallised if its cations' strongest Bragg peak is over half a perfect crystal's. Glassy ones have 0.15 to 0.4 of it, and some lie between.", "The hybrid's gaps of these glasses can miss those of real films by about 2 eV either way. Silica's is 9.9 eV against a measured 8.9 (Afanas'ev and Stesmans, 2000), and MgO's barriers on GaN are 2.3 eV for holes and 0.1 for electrons, against a measured 1.2 and 2.8 (Supardan and colleagues, 2019)."], "quench_ps": 14.4, "partly_crystallised": false, "density_g_cm3": 2.821, "optical_permittivity_zz": 2.731, "gap_ev": {"r2scan": 3.712, "hse06": 4.715, "dielectric_dependent_pbe0": 6.568, "dielectric_dependent_pbe0_with_vibrations": 6.352}, "cations": {"Al": {"anions_around": 4.167, "median_bond_angstrom": 1.779}, "Mg": {"anions_around": 4.429, "median_bond_angstrom": 2.013}}, "largest_force_left_ev_angstrom": 0.027, "structure_from_learned_potential": {"lattice_angstrom": [[11.576, 0.0, 0.0], [0.0, 11.576, 0.0], [0.0, 0.0, 11.576]], "sites_fractional": [["O", 0.3186, 0.3318, 0.5735], ["O", 0.2582, 0.6759, 0.7938], ["O", 0.233, 0.1739, 0.2302], ["Mg", 0.9603, 0.9329, 0.2445], ["O", 0.5523, 0.3713, 0.3213], ["Mg", 0.3816, 0.0618, 0.746], ["O", 0.7147, 0.3174, 0.7192], ["O", 0.9088, 0.3324, 0.3034], ["Mg", 0.4993, 0.9685, 0.0047], ["O", 0.2888, 0.2802, 0.9978], ["O", 0.3846, 0.5231, 0.455], ["O", 0.0809, 0.231, 0.518], ["O", 0.3926, 0.8977, 0.7102], ["O", 0.6172, 0.5551, 0.8626], ["Mg", 0.1688, 0.6733, 0.6447], ["O", 0.1568, 0.6131, 0.2926], ["O", 0.6763, 0.1453, 0.2862], ["Mg", 0.0018, 0.5271, 0.0228], ["O", 0.1012, 0.8257, 0.8536], ["Mg", 0.9241, 0.2551, 0.583], ["Mg", 0.6521, 0.1032, 0.601], ["Mg", 0.6395, 0.8105, 0.5018], ["O", 0.4504, 0.8596, 0.4765], ["Mg", 0.3474, 0.8109, 0.852], ["Mg", 0.5935, 0.6921, 0.9668], ["Al", 0.0807, 0.4544, 0.7579], ["Mg", 0.2389, 0.3295, 0.1648], ["Mg", 0.0905, 0.8823, 0.0159], ["Al", 0.6948, 0.3581, 0.5768], ["O", 0.6609, 0.0233, 0.0098], ["O", 0.8149, 0.8066, 0.5125], ["Al", 0.5329, 0.366, 0.1707], ["Al", 0.2231, 0.4114, 0.9586], ["Al", 0.1415, 0.0705, 0.1675], ["O", 0.6184, 0.2368, 0.9139], ["Mg", 0.4534, 0.235, 0.9848], ["O", 0.1206, 0.4128, 0.0678], ["Mg", 0.8625, 0.0308, 0.7377], ["Mg", 0.6682, 0.1584, 0.1149], ["Al", 0.3354, 0.8972, 0.5656], ["O", 0.8066, 0.5869, 0.7041], ["O", 0.4371, 0.594, 0.6606], ["O", 0.966, 0.3627, 0.7204], ["Mg", 0.6168, 0.5918, 0.6945], ["O", 0.2518, 0.7685, 0.5267], ["Al", 0.1548, 0.6894, 0.913], ["Mg", 0.5587, 0.2744, 0.7584], ["O", 0.8281, 0.9923, 0.3253], ["Mg", 0.294, 0.5175, 0.3193], ["Al", 0.6935, 0.1032, 0.8864], ["Al", 0.0521, 0.4989, 0.3035], ["Mg", 0.4148, 0.6829, 0.5166], ["O", 0.3101, 0.539, 0.9672], ["O", 0.8455, 0.4325, 0.9548], ["Mg", 0.5671, 0.8797, 0.7543], ["Mg", 0.9503, 0.7267, 0.4633], ["Mg", 0.0883, 0.2276, 0.3448], ["O", 0.1577, 0.3901, 0.3376], ["Al", 0.3057, 0.3009, 0.7249], ["Al", 0.8435, 0.4538, 0.3755], ["O", 0.9306, 0.9251, 0.0708], ["O", 0.5847, 0.8992, 0.2673], ["O", 0.6809, 0.41, 0.1281], ["O", 0.6418, 0.2414, 0.5024], ["Mg", 0.9232, 0.5132, 0.6049], ["Mg", 0.5763, 0.5241, 0.3937], ["O", 0.3704, 0.445, 0.1914], ["O", 0.0664, 0.5588, 0.8657], ["O", 0.5067, 0.215, 0.1442], ["Mg", 0.8465, 0.3098, 0.8304], ["Mg", 0.6968, 0.5839, 0.1625], ["Al", 0.2998, 0.8591, 0.14], ["Mg", 0.8343, 0.8332, 0.9706], ["O", 0.0247, 0.9927, 0.6845], ["O", 0.4043, 0.0829, 0.9108], ["O", 0.9616, 0.5465, 0.4258], ["Mg", 0.1378, 0.0993, 0.6239], ["Mg", 0.3969, 0.1123, 0.2288], ["O", 0.0206, 0.7981, 0.3294], ["O", 0.2774, 0.0355, 0.555], ["Al", 0.5774, 0.2306, 0.3681], ["O", 0.4312, 0.3855, 0.7518], ["Mg", 0.8064, 0.752, 0.6717], ["O", 0.5109, 0.8257, 0.9071], ["O", 0.0603, 0.6971, 0.0382], ["Mg", 0.238, 0.1356, 0.9265], ["Mg", 0.375, 0.5482, 0.8077], ["O", 0.8295, 0.3936, 0.5189], ["O", 0.5487, 0.6909, 0.3988], ["Mg", 0.1927, 0.7709, 0.358], ["O", 0.1088, 0.0764, 0.017], ["Mg", 0.3828, 0.1656, 0.5229], ["O", 0.4521, 0.1498, 0.3787], ["O", 0.8458, 0.1369, 0.8708], ["Al", 0.4202, 0.5261, 0.0705], ["O", 0.0195, 0.0995, 0.2549], ["O", 0.7324, 0.5386, 0.325], ["Mg", 0.856, 0.1611, 0.2722], ["Mg", 0.8347, 0.9735, 0.4935], ["O", 0.2099, 0.3916, 0.8054], ["O", 0.66, 0.9819, 0.4844], ["O", 0.6342, 0.759, 0.6639], ["O", 0.9515, 0.5324, 0.1901], ["O", 0.3892, 0.9776, 0.1309], ["O", 0.7606, 0.6863, 0.0098], ["O", 0.2652, 0.7986, 0.0035], ["O", 0.1111, 0.5094, 0.6187], ["Mg", 0.7924, 0.576, 0.8734], ["Al", 0.0119, 0.8526, 0.7379], ["O", 0.3428, 0.7825, 0.2672], ["Mg", 0.0299, 0.691, 0.1978], ["Al", 0.4306, 0.456, 0.5875], ["O", 0.834, 0.1992, 0.1082], ["Al", 0.6741, 0.9974, 0.3336], ["O", 0.6659, 0.025, 0.7585], ["O", 0.5302, 0.6222, 0.1073], ["O", 0.161, 0.9178, 0.181], ["Mg", 0.9289, 0.0926, 0.0189], ["O", 0.5879, 0.465, 0.564], ["O", 0.0113, 0.7403, 0.6319], ["Mg", 0.1666, 0.3827, 0.514], ["O", 0.8657, 0.858, 0.7973], ["Mg", 0.8483, 0.3676, 0.1295], ["Al", 0.481, 0.8121, 0.3304], ["O", 0.2415, 0.1662, 0.7537], ["O", 0.8357, 0.112, 0.592], ["Mg", 0.648, 0.4112, 0.9587], ["O", 0.4826, 0.1615, 0.6605], ["O", 0.4919, 0.4024, 0.019]]}, "structure_after_r2scan": {"lattice_angstrom": [[11.417, -0.165, -0.125], [-0.165, 11.422, -0.368], [-0.125, -0.368, 11.8]], "sites_fractional": [["O", 0.3184, 0.3108, 0.5776], ["O", 0.2605, 0.6667, 0.7954], ["O", 0.2408, 0.1779, 0.2207], ["Mg", 0.9654, 0.9371, 0.24], ["O", 0.5608, 0.3595, 0.3195], ["Mg", 0.3907, 0.0611, 0.7441], ["O", 0.7112, 0.3189, 0.7154], ["O", 0.8874, 0.3454, 0.3094], ["Mg", 0.4976, 0.9656, 0.994], ["O", 0.2889, 0.2777, 0.9934], ["O", 0.3293, 0.5031, 0.4874], ["O", 0.0882, 0.227, 0.5124], ["O", 0.3913, 0.8943, 0.7042], ["O", 0.6022, 0.5576, 0.8641], ["Mg", 0.1715, 0.6647, 0.6475], ["O", 0.1647, 0.6104, 0.292], ["O", 0.6682, 0.121, 0.2775], ["Mg", 0.9976, 0.5239, 0.0169], ["O", 0.1072, 0.824, 0.8525], ["Mg", 0.9345, 0.2658, 0.5815], ["Mg", 0.6627, 0.1139, 0.6061], ["Mg", 0.6423, 0.8255, 0.4999], ["O", 0.4586, 0.8332, 0.4791], ["Mg", 0.3404, 0.8157, 0.8456], ["Mg", 0.5863, 0.6983, 0.9724], ["Al", 0.0796, 0.4481, 0.7582], ["Mg", 0.2322, 0.3359, 0.1621], ["Mg", 0.0755, 0.879, 0.0122], ["Al", 0.6976, 0.3631, 0.579], ["O", 0.6703, 0.0139, 0.9953], ["O", 0.82, 0.8167, 0.5167], ["Al", 0.5347, 0.3673, 0.1718], ["Al", 0.2228, 0.4066, 0.9556], ["Al", 0.1395, 0.0779, 0.154], ["O", 0.6178, 0.2362, 0.9104], ["Mg", 0.4532, 0.2344, 0.9819], ["O", 0.1163, 0.4095, 0.0577], ["Mg", 0.876, 0.0369, 0.7392], ["Mg", 0.6683, 0.1465, 0.1141], ["Al", 0.3402, 0.8878, 0.5607], ["O", 0.7978, 0.5966, 0.7115], ["O", 0.4395, 0.5917, 0.667], ["O", 0.9655, 0.3495, 0.7294], ["Mg", 0.615, 0.5953, 0.6976], ["O", 0.248, 0.7591, 0.5279], ["Al", 0.16, 0.6869, 0.9152], ["Mg", 0.5578, 0.2815, 0.7615], ["O", 0.8382, 0.9953, 0.3315], ["Mg", 0.316, 0.5329, 0.3265], ["Al", 0.695, 0.1042, 0.8804], ["Al", 0.0521, 0.4982, 0.3038], ["Mg", 0.4026, 0.666, 0.526], ["O", 0.3126, 0.5371, 0.9706], ["O", 0.8335, 0.4442, 0.9535], ["Mg", 0.5647, 0.8747, 0.7481], ["Mg", 0.9519, 0.7357, 0.4576], ["Mg", 0.1153, 0.2168, 0.3481], ["O", 0.1514, 0.3847, 0.3295], ["Al", 0.2992, 0.2944, 0.7241], ["Al", 0.8395, 0.4681, 0.3901], ["O", 0.9236, 0.9386, 0.0705], ["O", 0.611, 0.8425, 0.304], ["O", 0.679, 0.4345, 0.1403], ["O", 0.6595, 0.2394, 0.4942], ["Mg", 0.9308, 0.5471, 0.6134], ["Mg", 0.5798, 0.5096, 0.4007], ["O", 0.3777, 0.4457, 0.1946], ["O", 0.0635, 0.5572, 0.8655], ["O", 0.5119, 0.2131, 0.1354], ["Mg", 0.8419, 0.3142, 0.8296], ["Mg", 0.6822, 0.6056, 0.189], ["Al", 0.3016, 0.8623, 0.1356], ["Mg", 0.8026, 0.8689, 0.9688], ["O", 0.0315, 0.9823, 0.6769], ["O", 0.4002, 0.0734, 0.9088], ["O", 0.9684, 0.5594, 0.4241], ["Mg", 0.1408, 0.0918, 0.6119], ["Mg", 0.401, 0.1153, 0.221], ["O", 0.0264, 0.8043, 0.326], ["O", 0.2795, 0.0219, 0.5388], ["Al", 0.5838, 0.2197, 0.3664], ["O", 0.4267, 0.3854, 0.7535], ["Mg", 0.8017, 0.7597, 0.6696], ["O", 0.5097, 0.8216, 0.8947], ["O", 0.0636, 0.6996, 0.0385], ["Mg", 0.2325, 0.1307, 0.9159], ["Mg", 0.3938, 0.5534, 0.8196], ["O", 0.8324, 0.4144, 0.5299], ["O", 0.4715, 0.6325, 0.3678], ["Mg", 0.1946, 0.7708, 0.363], ["O", 0.104, 0.0829, 0.0087], ["Mg", 0.3896, 0.1554, 0.521], ["O", 0.451, 0.1456, 0.3752], ["O", 0.8478, 0.1434, 0.8742], ["Al", 0.4209, 0.5276, 0.0762], ["O", 0.0215, 0.1094, 0.2451], ["O", 0.7303, 0.563, 0.3494], ["Mg", 0.8574, 0.1692, 0.2731], ["Mg", 0.8448, 0.9839, 0.4974], ["O", 0.2044, 0.3813, 0.8061], ["O", 0.666, 0.9922, 0.4837], ["O", 0.6304, 0.7577, 0.6482], ["O", 0.955, 0.5306, 0.1869], ["O", 0.4123, 0.9691, 0.1323], ["O", 0.7538, 0.7114, 0.0015], ["O", 0.2733, 0.794, 0.9994], ["O", 0.1052, 0.5011, 0.6237], ["Mg", 0.7871, 0.5912, 0.8772], ["Al", 0.0134, 0.8487, 0.7402], ["O", 0.3325, 0.7964, 0.2653], ["Mg", 0.0424, 0.6868, 0.1952], ["Al", 0.4205, 0.4466, 0.5986], ["O", 0.828, 0.2082, 0.1136], ["Al", 0.6822, 0.9814, 0.3363], ["O", 0.6664, 0.0219, 0.7526], ["O", 0.5255, 0.6385, 0.1129], ["O", 0.1624, 0.9275, 0.1646], ["Mg", 0.9286, 0.1067, 0.0216], ["O", 0.5779, 0.4571, 0.5616], ["O", 0.0054, 0.7257, 0.6348], ["Mg", 0.1849, 0.3955, 0.5066], ["O", 0.8681, 0.8684, 0.7977], ["Mg", 0.8431, 0.3817, 0.1451], ["Al", 0.4712, 0.7813, 0.3296], ["O", 0.2453, 0.1542, 0.7482], ["O", 0.8474, 0.1205, 0.6032], ["Mg", 0.6527, 0.423, 0.9696], ["O", 0.4918, 0.1572, 0.6577], ["O", 0.4951, 0.4035, 0.0231]]}, "run_times": ["r²SCAN and HSE06 on the channel's crystal in our DFT code (4 atoms): 11 s on 16 vCPUs (Intel Xeon).", "melt, quench and vibrations of the glass with PET-MAD, 6 runs (129 atoms): 3,215 to 3,412 s each on 4 vCPUs (AMD EPYC).", "r²SCAN relaxation of the glass in our DFT code, 6 runs (129 atoms): 93 to 545 s each on 16 vCPUs (AMD EPYC, Intel Xeon).", "levels of the glass in our DFT code, once with HSE06 and twice with dielectric-dependent PBE0, 6 runs (129 atoms): 276 to 616 s each on 16 vCPUs (AMD EPYC, Intel Xeon).", "melt and quench of the insulator on the channel with PET-MAD, 10 runs (306 atoms): 802 to 1,807 s each on 16 vCPUs (AMD EPYC, Intel Xeon).", "r²SCAN relaxation of the stack in our DFT code, 10 runs (396 atoms): 288 to 1,041 s each on 16 vCPUs (AMD EPYC, Intel Xeon)."]}